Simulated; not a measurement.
{"fragment": "CH2OH", "formula": "CH3O", "covered_by": "F*, 12 in the cell, or 10.7 a nm²", "face": "Mo(110)", "about": "Part of a network of reactions for the thermal atomic layer deposition of Mo on itself. The slab was cut from the crystal at rev-vdW-DF2's lattice (a = 3.149 Å), and is 6.7 Å thick, with its lowest 50% of atoms held. In rev-vdW-DF2's tests of this slab with Cl, CO and an adatom, a finer k-mesh than the energies' moved an energy of adsorption by up to 0.03 eV (1.5%), a wider cell (where the site was the same) by 0.02 eV (0.8%), and more held layers by 0.02 eV (0.9%), where the percentages are of those energies' mean size. ", "method": "Plane-wave PAW DFT in our DFT code. rev-vdW-DF2 made the structures and vibrations, from starts that learned potentials proposed, and r²SCAN+rVV10, optB88-vdW and RPBE are single points on those structures. optB88-vdW is close kin to rev-vdW-DF2, so their agreement shows little. RPBE has no dispersion, so it binds large fragments too weakly, to the slab and to each other. A star marks what is adsorbed. Energies are electronic, with no zero-point energy unless they say so. PET-MAD ran with D3 dispersion. The slab is Mo64, with its lowest 32 atoms held, in a cell of 1.12 nm² by 22.5 Å, with a dipole correction. Its k-mesh is 2×2 shifted for structures and 3×3 for energies, which are extrapolated from a Gaussian smearing of 0.2 eV. Each energy had a search for lower electronic states. rev-vdW-DF2's also tested for a magnet, and the other methods have spin only where it found one. In a bond or a structure the slab's atoms are marked (s) and the layer's (l), and z is from the slab's highest atom under the layer alone. Atoms count as bonded within 1.22 times the sum of their covalent radii plus 0.1 Å, and hollows of different stacking aren't told apart. Wavenumbers are with the slab held still, so by the reduced mass the stretch of a bond to one of its atoms is too low, by up to about half where that atom is much the lighter. The layer is held still too, so the stretch of a heavy atom's bond to one of its light atoms can be several times too low. The layer's copies are spectators, and whatever the equation names is added to them. Every structure has that same count, which stay whole on the slab but are arranged anew, and its energy is taken against the layer alone, as its own search arranged it, which needn't be the lowest way. What is added can squeeze the spectators into the rest of a small cell, which can cost more than on a wide face at this coverage. Only a metal atom that is added, bare or in a complex, may bond to spectators, and not if one of its ligands is their like. Any other bond to one counts as another species, and so as another step. Whether such a layer would form, or last at a process's temperature, isn't tested here.", "the_layer_alone_in_rev-vdW-DF2": {"copies_by_their_bonds": {"F to 3 Mo": 8, "F to 2 Mo": 4}}, "known_errors": ["Against 9 binding energies of H, O and small molecules on Ru, Rh and Ir, derived from measurements, the mean absolute error was 0.33 eV (29% of the mean size) in rev-vdW-DF2, 0.49 (43%) in r²SCAN+rVV10, 0.33 (29%) in optB88-vdW and 0.29 (25%) in RPBE. In rev-vdW-DF2, all of them were too strong. RPBE's error is mostly that of NH₃ and two alkanes, which it binds too weakly or not at all. In rev-vdW-DF2, 7 differences between them of over 0.2 eV (0.61 on average) were 25% off, and 100% had the right sign. So rev-vdW-DF2 missed our pass mark (0.2 eV and 25%, with differences under 50% off and 85% right in sign). Trends between faces are barely tested. No measured case had a halogen, a precursor or a large ligand, or was on Mo or a compound.", "That check is of clean faces. Among spectators only two values were checked, water's binding among O on Ru and CO's barrier to burning among O on Rh (with 0.44 of a layer, against the measured 0.5), and the mean absolute error was 0.18 eV (20% of the mean size) in rev-vdW-DF2, 0.33 (37%) in r²SCAN+rVV10, 0.18 (21%) in optB88-vdW and 0.27 (30%) in RPBE. These are too few for a pass.", "A lower arrangement may exist. A fragment that is no step's reactant has seldom had such a start.", "Of 161 random states and tops on covered faces, a search twice as long from another seed found one lower by over 0.1 eV for 29 (18%), by 1.12 eV at most, and only a higher one for 25. It found one for 1 of the 2 that had none.", "In 14 random cases with no spin in the narrower cells, VASP's r²SCAN+rVV10 gave the saddles' heights over their two ends within 0.008 eV of this program's on average (1.0% of their mean size), and 0.04 eV at worst."], "search": "The learned potential PET-MAD relaxed 72 starts, and then 32 changes to the lowest. Some were set aside, as it bonded to a spectator (8 starts). Another learned potential relaxed the lowest again. DFT relaxed 5 of the proposed structures.", "reaction": "CH4(g) + H2O(g) → CH2OH* + 1.5 H2(g)", "its_energy_eV": {"covered": {"rev-vdW-DF2": 0.71, "r²SCAN+rVV10": 0.72, "optB88-vdW": 0.68, "RPBE": 1.6, "range": "0.92 eV, 99% of their mean size (0.04 eV without RPBE)", "signs": "agree"}, "clean": {"rev-vdW-DF2": 0.48, "r²SCAN+rVV10": 0.46, "optB88-vdW": 0.48, "RPBE": 1.33}}, "rise_from_the_clean_face_eV": {"rev-vdW-DF2": 0.23, "r²SCAN+rVV10": 0.25, "optB88-vdW": 0.2, "RPBE": 0.27, "range": "0.07 eV, 29% of their mean size (0.05 eV without RPBE)", "signs": "agree"}, "in_rev-vdW-DF2": {"bonded": "C to 2 Mo; O to 1 Mo", "bonded_on_the_clean_face": "C to 2 Mo; O to 1 Mo", "bonds_to_the_slab_Å": {"C1–Mo(s)": [2.39, 2.42], "O4–Mo(s)": [2.17]}, "own_bonds_Å": {"C1–H2": 1.1, "C1–H3": 1.1, "C1–O4": 1.46, "O4–H5": 0.99}, "bader_charge_e": -0.24, "bader_charges_e": {"C1": 0.05, "H2": 0.07, "H3": 0.09, "O4": -1.05, "H5": 0.61}, "work_function_eV": {"the_layer_alone": 5.59, "with_it": 5.38}, "wavenumbers_cm-1": "154 184 194 337 427 686 788 863 1115 1160 1317 1406 2972 3057 3303", "to_the_nearest_spectators_Å": ["H5–F(l) 1.77", "H3–F(l) 2.22", "H2–F(l) 2.45"], "structure_Å": "C1 0.00 0.00 2.01; H2 1.00 0.00 2.47; H3 -0.68 -0.69 2.53; O4 -0.59 1.33 2.13; H5 0.16 1.97 2.31; Mo(s) 0.33 -1.34 0.06; Mo(s) -0.61 1.14 -0.03; F(l) 1.68 2.61 1.67; F(l) -1.57 -2.35 1.36; F(l) 3.15 0.27 1.33"}, "run_times": ["a search for a fragment's layers with the learned potential PET-MAD (90 atoms): 5,253 s on 16 vCPUs (AMD EPYC).", "anneals by molecular dynamics, and relaxations with a learned potential, and not DFT (76 atoms): 202 s on one shared H100.", "relaxations with a learned potential, and not DFT, 2 runs (76 to 81 atoms): 2 s each on one shared H100.", "rev-vdW-DF2 relaxation of a slab in our DFT code, 10 runs (76 to 81 atoms): 44 to 339 s each on 16 vCPUs (AMD EPYC, Intel Xeon).", "rev-vdW-DF2 single point on a slab in our DFT code, with a search for lower electronic states, 4 runs (76 to 81 atoms): 23 to 1,052 s each on 16 vCPUs (AMD EPYC, Intel Xeon).", "a search for a fragment's poses with the learned potential PET-MAD (69 atoms): 102 s on 16 vCPUs (AMD EPYC).", "a search for a fragment's poses among spectators with the learned potential PET-MAD (81 atoms): 283 s on 16 vCPUs (AMD EPYC).", "r²SCAN+rVV10 single point on a slab in our DFT code, with a search for lower electronic states, 2 runs (76 to 81 atoms): 155 to 183 s each on 16 vCPUs (AMD EPYC, Intel Xeon).", "optB88-vdW single point on a slab in our DFT code, with a search for lower electronic states, 2 runs (76 to 81 atoms): 45 to 365 s each on 16 vCPUs (AMD EPYC, Intel Xeon).", "RPBE single point on a slab in our DFT code, with a search for lower electronic states, 2 runs (76 to 81 atoms): 31 to 173 s each on 16 vCPUs (AMD EPYC, Intel Xeon).", "rev-vdW-DF2 force constants of an adsorbate by finite differences in our DFT code (81 atoms): 451 s on 16 vCPUs (AMD EPYC)."]}